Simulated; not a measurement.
{"formula": "Ba5PbP2", "space_group": "I4/mcm", "property": "spin–orbit splittings at the band edges", "method": {"name": "r²SCAN with spin–orbit coupling", "program": "dft", "known_error": "In our tests on 11 semiconductors with no atom heavier than tellurium, r²SCAN's split-off energies were typically 5% under the measured ones (in Carrier and Wei, arXiv:cond-mat/0403409), while its gaps are usually too narrow, and its spin splittings have had only one test against measurement (Sakano et al., arXiv:1205.3005)."}, "notes": ["The bands, and so the gap, were made self-consistent with spin–orbit coupling, with no atom moved.", "The remaining notes are on the crystal's structure and ground state.", "Without spin–orbit coupling, the gap in r²SCAN+rVV10 of a compound of Pb, Bi or Po can be far wider than the real one, as it is in PbTe and Bi₂Te₃."], "structure": {"cell": {"a": 8.79, "c": 15.829}, "sites": [["Ba", "4c", 0, 0, 0], ["Ba", "16l", 0.1567, 0.6567, 0.1294], ["Pb", "4a", 0, 0, 0.25], ["P", "8h", 0.3445, 0.8445, 0]], "relaxed_in": "r²SCAN+rVV10", "starting_structure": "a guess, made by putting other elements into another crystal's structure, and relaxing or resizing it with learned potentials"}, "values": {"r²SCAN_gap_without_the_coupling_eV": 0.1, "r²SCAN_gap_with_the_coupling_eV": 0.0}, "ground_state": {"method": "r²SCAN+rVV10", "program": "dft", "energy_above_hull_meV_per_atom": 0, "magnetic_order": "none"}, "notes_on_the_results": {"notes": ["With the coupling any gap is under 0.05 eV in this functional, so there are no band edges to tell of.", "HSE06 with the coupling keeps a gap, of 0.07 eV.", "The remaining notes are on the crystal's structure and ground state.", "Spin–orbit coupling takes the ground state's density of states at the Fermi level from 0.00 to 0.03 per eV per atom."]}, "run_times": {"this_property": ["r²SCAN single point, 2 runs (16 atoms): 15 s (16 k-points) and 28 s (75 k-points) on 4 vCPUs (Intel Xeon).", "r²SCAN single point with band energies, 2 runs (16 atoms, 36 k-points): 11 s (bands at 18 k-points) and 17 s (bands at 40 k-points) on 16 vCPUs (Intel Xeon).", "r²SCAN+SOC single point with band energies (16 atoms, 3×3×3 k-mesh, with a search for the band edges over many further k-points): 26 s on 16 vCPUs (Intel Xeon).", "Together these used 17 vCPU-minutes."]}}